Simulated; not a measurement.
{"formula": "LaCr(AsO4)2", "space_group": "P-3m1", "property": "electronic permittivity and Born charges", "method": {"name": "HSE06 perturbation theory, with the ions held, on the structure from r²SCAN+U (U = 1 eV on Cr), in its magnetic order and averaged over that order's domains", "program": "dft", "known_error": "In our tests of HSE06 on 15 magnetic insulators, beside four in which it gave no value or didn't finish, the electronic permittivity was typically 6% from the measured one, and no crystal's mean error was much over 10%, except in two compounds of Eu, whose values were 20 and 51% too high."}, "notes": ["The indices and the reflectance, at normal incidence, hold well below the gap and above the vibrations, and the polarisability is by Clausius and Mossotti's relation. A single permittivity is a mean over directions, and the single index and the reflectance follow from the mean electronic permittivity. The principal indices are listed lowest first, and the birefringence is their spread.", "Tensors have x along a and y in the plane of a and b, and a Born tensor is that of the atom at its site's listed position, with a row for each direction of the field. An element's sites are numbered in the structure's order.", "The remaining notes are on the crystal's structure and ground state.", "In our tests on oxides, the gap in r²SCAN with a U missed measured ones by 0.5 eV on average, and was about as often too wide as too narrow.", "r²SCAN+U can choose the wrong magnetic order, or give one to a crystal that really has none."], "caution": "Some of these results are doubtful; see the notes after them.", "structure": {"cell": {"a": 5.335, "c": 6.779}, "sites": [["La", "1a", 0, 0, 0], ["Cr", "1b", 0, 0, 0.5], ["As", "2d", "1/3", "2/3", 0.2378], ["O", "2d", "1/3", "2/3", 0.9915], ["O", "6i", 0.1593, 0.8407, 0.3086]], "relaxed_in": "r²SCAN+U (U = 1 eV on Cr)", "starting_structure": "a calculated one from the Alexandria database"}, "values": {"electronic_permittivity": 3.39, "refractive_index": 1.84, "principal_refractive_indices": [1.829, 1.848, 1.848], "birefringence": 0.02, "reflectance_below_the_gap": 0.088, "electronic_polarisability_Å3_per_formula_unit": 17.7, "electronic_permittivity_tensor": [[3.42, 0, 0], [0, 3.42, 0], [0, 0, 3.34]], "born_charges_e": [{"site": "La", "mean": 4.15, "tensor": [[3.96, 0, 0], [0, 3.96, 0], [0, 0, 4.53]]}, {"site": "Cr", "mean": 3.85, "tensor": [[3.55, 0, 0], [0, 3.55, 0], [0, 0, 4.45]]}, {"site": "As", "mean": 3.83, "tensor": [[4.3, 0, 0], [0, 4.3, 0], [0, 0, 2.89]]}, {"site": "O1", "mean": -1.68, "tensor": [[-1.71, 0, 0], [0, -1.71, 0], [0, 0, -1.63]]}, {"site": "O2", "mean": -2.05, "tensor": [[-2.68, 0.98, 0.55], [0.98, -1.55, -0.32], [0.54, -0.31, -1.92]]}]}, "ground_state": {"method": "r²SCAN+U", "program": "dft", "energy_above_hull_meV_per_atom": 90, "magnetic_order": "antiferromagnetic"}, "notes_on_the_results": {"notes": ["Those differ slightly, which adds to the error of any difference between the runs, and can by itself fail a check.", "The field's k-mesh was a little too coarse. So HSE06's response is corrected by half of the change that PBEsol+U shows from that mesh to a converged one, since HSE06's electronic permittivity changed by about that share in our tests. Uncorrected, the mean electronic permittivity is 3.37.", "The structure's stability wasn't tested in HSE06. In r²SCAN+U a vibration at Γ is imaginary, at 97i cm⁻¹."]}, "run_times": {"this_property": ["HSE06 single point (24 atoms, 12 k-points, spin-polarised): 23 s on 16 vCPUs (AMD EPYC).", "HSE06 DFPT permittivity and Born charges with their ground state (24 atoms, 12 k-points, spin-polarised): 20 min on 32 vCPUs (Intel Xeon).", "PBEsol+U single point (24 atoms, 36 k-points, spin-polarised): 31 s on 4 vCPUs (Intel Xeon).", "PBEsol+U single point (24 atoms, 135 k-points, spin-polarised): 11 s on 16 vCPUs (AMD EPYC).", "PBEsol+U single point with band energies, 3 runs (24 atoms, 135 k-points, spin-polarised): from 11 s (bands at 25 k-points) to 31 s (bands at 45 k-points) on 16 vCPUs, summing to 68 s.", "PBEsol+U DFPT permittivity and Born charges with their ground state (24 atoms, 12 k-points, spin-polarised): 66 s on 16 vCPUs (AMD EPYC).", "PBEsol+U DFPT permittivity and Born charges with their ground state (24 atoms, 45 k-points, further k-points of its own for the field's response, spin-polarised): 29 s on 16 vCPUs (AMD EPYC).", "Together these used 12 vCPU-hours."]}}